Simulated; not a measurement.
{"formula": "Ca4SnS5", "space_group": "I4/mmm", "property": "orbital make-up of the electronic states", "method": {"name": "r²SCAN, with Löwdin's projections of the states", "program": "our DFT code", "known_error": "In our tests on 61 crystals, our DFT code and VASP agreed within 0.05 eV on a centre and 1 point on a share nine times in ten, but another choice of orbitals often changes a share by 10 to 60% of itself, and typically moves a centre by 0.1 eV, or by 0.3 for an early metal's d and 0.7 for a metal's p."}, "notes": ["Our DFT code projects the states on free atoms' orbitals, made orthogonal by Löwdin's method, and our own script averages over energy, so counts and shares are approximate.", "A shell's centre is the mean energy of the middle 80% of its filled states, over all its element's atoms, and its marks are the means around their 10% and 90% points. Its count includes its share of the bonds, so a formally empty shell has one too.", "Energies are from the valence-band top, and states are counted down to −17 eV. A shell may have gaps between its marks, so its centre is a mean and needn't be a level. Weight in a distant band can pull a mark far out, and the centre too.", "The shares of the highest filled and the lowest empty state are means over any states that are degenerate with them. Those within 0.3 eV can differ, since a flatter band nearby can outweigh that state.", "The rest of the states lies in shells that aren't named, such as most elements' outer s, or in no orbital, as between the atoms. Most metals' empty p shells aren't projected on, so their neighbours' counts and shares take in part of that weight.", "The empty d shell of Ca is projected on for the shares, and not for the counts.", "The d shell of Ca is wide enough to take in part of the neighbours' states, so its weight in the filled states can be too high.", "These states are calculated without spin–orbit coupling, which would split Sn 5p."], "values": {"filled_shells": {"Sn 5s": {"electrons_per_atom": 1.9, "centre_eV": -6.16, "lower_mark_eV": -9.9, "upper_mark_eV": -1.2}, "Sn 5p": {"electrons_per_atom": 1.7, "centre_eV": null, "lower_mark_eV": null, "upper_mark_eV": -2.3}, "S 3p": {"electrons_per_atom": 5.3, "centre_eV": -3.6, "lower_mark_eV": -4.9, "upper_mark_eV": -2.7}}, "shares_within_0.3_eV_of_the_valence_band_top_percent": {"S 3p": 46, "Sn 5s": 37, "Sn 5p": 7, "Ca 3d": 6, "the rest": 4}, "shares_within_0.3_eV_of_the_conduction_band_bottom_percent": {"Sn 5p": 62, "Ca 3d": 12, "S 3p": 6, "Sn 5s": 1, "the rest": 19}, "shares_of_the_highest_filled_state_percent": {"S 3p": 51, "Sn 5s": 40, "Ca 3d": 7, "the rest": 3}, "shares_of_the_lowest_empty_state_percent": {"Sn 5p": 74, "S 3p": 3, "Ca 3d": 1, "the rest": 22}}, "structure": {"cell": {"a": 4.046, "c": 28.675}, "sites": [["Ca", "4e", 0, 0, 0.2008], ["Ca", "4e", 0, 0, 0.3995], ["Sn", "2a", 0, 0, 0], ["S", "2b", 0, 0, 0.5], ["S", "4e", 0, 0, 0.1016], ["S", "4e", 0, 0, 0.2998]], "relaxed_in": "r²SCAN", "starting_structure": "a calculated one, made by putting other elements into a structure from the Materials Project or the Crystallography Open Database and relaxing it with the learned potential PET-OMat"}, "ground_state": {"method": "r²SCAN", "program": "our DFT code", "energy_above_hull_meV_per_atom": 28, "magnetic_order": "none"}, "notes_on_the_results": {"notes": ["Part of Sn 5p lies far down, among the s bands, which pull its lower mark down to −13.6 eV, and can pull its centre too, which comes out at −5.61 eV, so neither is given as a value.", "The remaining notes are on the crystal's structure and ground state.", "At its size, the gap in r²SCAN is typically 20 to 40% too narrow, by our tests, and can be under half the real one."]}, "run_times": {"this_property": ["Our DFT code, r²SCAN single point with density of states, 2 runs (10 atoms, 6×6×6 k-mesh, 14×14×14 k-mesh for the density of states): 19 to 21 s each on 16 vCPUs (AMD EPYC).", "Of these, the runs added for the analysis of the shells (methods run: r²SCAN) used 5.6 vCPU-minutes.", "Of these, the runs added for the analysis of the band edges (methods run: r²SCAN) used 5.1 vCPU-minutes.", "A calculation may also rest on runs that weren't added for it."]}}